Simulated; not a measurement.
{"film": "Co", "face": "Co(0001)", "precursor": "CoH(PF3)4", "co_reactants": ["HCOOH"], "about": "A calculated cycle of thermal atomic layer deposition (ALD), in growth on one face of the film itself, so it says nothing of nucleation on another material. Its values are calculated, and use a measurement only where they say so. The precursor and the process may never have been tried, and volatility wasn't calculated. * marks an adsorbed species, (g) a gas and (s) a solid. Formulas show which atoms are joined, and no multiple bonds.", "caveat": "In rev-vdW-DF2's tests of this slab with Cl, CO and an adatom, a finer k-mesh than the energies' moved an energy of adsorption by up to 0.02 eV (1.2%), a wider cell (where the site was the same) by 0.01 eV (0.7%), and more held layers by 0.02 eV (0.9%), where the percentages are of those energies' mean size. r²SCAN+rVV10 makes the clean slab a stronger magnet than rev-vdW-DF2 does (1.80 μB an atom against 1.67), and can stand apart on it: counted from CH₄ and H₂, it puts a C atom 0.67 eV higher, against at most 0.13 on the pure metals without spin.", "series": ["Thermal ALD on Co(0001) with HCOOH, in which the metal's precursor changes", "Thermal ALD on Co(0001) from CoH(PF3)4, in which the co-reactant changes", "Thermal ALD from CoH(PF3)4 and HCOOH, in which the film or its face changes"], "conditions": "CoH(PF3)4 at 10 Pa for 2 s, then HCOOH at 100 Pa for 10 s, each followed by 5 s in vacuum.", "method": {"slab": "The slab was cut from the crystal at rev-vdW-DF2's lattice (a = 2.478, c = 4.003 Å), and is 6.0 Å thick, with its lowest 50% of atoms held. It's a magnet in rev-vdW-DF2, with up to 1.7 μB on an atom, and the learned potentials that proposed its structures take no spin.", "dft": "Plane-wave PAW DFT in our DFT code. Each adsorbed fragment and each step was calculated alone on a slab about 11 to 14 Å wide. Learned potentials proposed poses and paths, and rev-vdW-DF2 gave the structures and the adsorbates' harmonic vibrations. r²SCAN+rVV10, optB88-vdW and RPBE are single points on those. optB88-vdW is close kin to rev-vdW-DF2, so their agreement shows little. RPBE has no dispersion, and can leave a molecule unbound on those structures, which acts as a false barrier to its landing, so its kinetics means little for bulky precursors.", "network": "The steps were listed by rule: the loss of each ligand, the scissions of small fragments, chosen transfers of H and of ligands, and the ways to volatile products. A step outside that list may be faster. A metal complex or silane that any of our cycles doses is taken only in the pose in which it lands, even where a step makes it on the face. Some have a form that is lower by 0.2 to about 2 eV, so such a step can be far too slow. No step here joins C* to C2*, which can matter. ", "rates": "Harmonic transition-state theory, on the adsorbates' own modes less a saddle's lowest, with those under 50 cm⁻¹ raised to that, and ideal gases with their full entropy. There's no tunnelling, and equivalent paths count once. Diffusion and a molecule's landing in its adsorbed state are assumed to have no barrier. An atom joins or leaves a solid, with no barrier, as a bare adatom. On a flat face a lone one usually lies well above the solid, so the last ligand may leave more easily at a real step or island. A metal atom can also do so with one of the face's O, as at a kink, and in a further run with one halogen. Either can give etching, which may or may not be real. Where DFT's layers of a compound film's own elements, or of Al or Zn, gather into islands, atoms also pass straight between those and the solids, which can speed etching as well as growth, though a step's values are a lone adatom's. Other atoms first have to leave theirs.", "simulation": "Our own mean-field rate equations, with 15 sites a nm² and nothing fitted to measurements, ran from the clean face for up to 100 cycles. Residues can go on building up for thousands, so even a growth that isn't marked as still changing may later fall, or stop. By-products never return, one with a metal, Si or B but no C or H leaves no faster than its vapour pressure in that functional allows (where it isn't also a reactant, and the calculated solids and 100 Pa of O2 can make it up; RPBE's is often many powers of ten above the others', and can give false etching), and the face keeps its structure. In a cycle, residues stay on top and block the face, and a solid that their chemical potentials favour is only noted. The precursor was also run by itself, on the steps that all its cycles on this face share, and once more with its metal's carbides, nitrides, oxides and phosphides free to grow and one atomic layer of the film within reach. Any carbon of its own can also become graphite, with no barrier, in a third such run, and in no other. In those three its own O, and its N except on a nitride, are crowded as its other fragments are. No other solid has a surface of its own, so the model can miss the growth of an oxide that ends a real window. The cycles ended sooner only where they repeated exactly, or were very slow to integrate. Any others are marked as still changing if their deposit varied by over 5% plus 0.005 atoms a nm² in the last 30, unless they swing. A swing's mean can depend on the time steps. Bare foreign adatoms that are under 1e-20 a site name no solid, unless the face also holds islands of them, or bare carbon chains.", "crowding": "A fragment's binding weakens as in DFT's layers of it, or of one with the same two or more atoms other than H, and steeply beyond the densest, which a small cell can make too sharp for a large ligand. Any other, and NH3, is raised by the layer's spreading pressure times its van der Waals footprint, and if it's volatile by at most its binding. Any attraction in DFT's layers is left out, unless single atoms gather into islands. A gas with a calculated vapour pressure counts as volatile above 1e-4 Pa, a sharp switch that can itself start or stop the growth. Only this cycle's own layers lend their curves, so another cycle on this face may crowd the same fragment differently. A molecule that may lie on top of the layer takes almost no room, so one that evaporates slowly can pile up past a layer. A metal complex's saddle is raised as its reactants are, and any other by the mean of its two sides. There are no hydrogen bonds between unlike species, so NH3 and H2O are hindered too much. In 5678 of our rev-vdW-DF2 calculations of a fragment or a saddle in a layer of another, made after this rule was chosen, the mean rise was 0.52 eV, and 0.80 eV by this rule, whose mean error was 0.50 eV (77% of the rises' mean size). 40% of those layers were of O, CO, Cl or F, and 75% on pure metals. A full layer can jam, since a step's products need their whole size in it, which can give a false lack of growth. Growth can be very sensitive to those sizes: making one residue 7% smaller cut one cycle's a hundredfold, and giving fragments that differ only in H their own sizes, in place of one, moved some onsets by over 200 K, in several functionals alike. The model also assumes that H crowds only H, that bare metal atoms crowd only each other, that a co-reactant's own O, N, halogen, Si, B, Al or Zn species crowd only each other (but for O beside a halide or oxide precursor), and that all the rest crowd each other. In DFT's layers those groups do crowd each other. The assumption stands in for a real layer's defects and for reactions on top of it, so the groups' amounts can add up to more than a real face holds. One further run has a single group."}, "checks_against_measurements": ["This model missed our pass mark against published processes (70% of each outcome right, and temperatures within 50 K, better than guessing their median and 75% in order). So did an earlier version, whose cases guided its changes. It ran at its own doses, on flat faces, and is fitted to no case, but wasn't built blind to any. Growth counted, self-limited or not, at any temperature that the paper tried, unless one foreign solid stayed favoured. The figures are rev-vdW-DF2's. Its new cases are too few for a pass. Of 6 processes that grew the metal, it grew it in 3, but all of those are just old cases with one more dose. In 6 that grew an oxide or a nitride, it grew no metal, but nothing else either. For 7 precursors, its temperatures of decomposition were a mean 219 K from the published ones (42% of the absolute temperature; +162 K with its sign), or 120 K (23%; +40 K) if their carbon can become graphite, against 85 K for guessing their median. Many of the published ones are only upper bounds, and one is disputed. On the old cases, which are no test of the changes, it grew the metal in 19 of the 24 that did (RPBE in 4, and rev-vdW-DF2 in 2 if every adsorbate crowds every other), and wrongly in 3 of the 11 that didn't. It was off by 78 K (16%; +58 K) in 18 lowest reported temperatures of growth, against 47 K for guessing, and by 267 K (50%; +255 K) in 8 of decomposition, or 126 K (24%; +37 K) with graphite, against 86 K. Temperatures outside 50 to 650 °C count as those ends, and without graphite 9 of the 15 precursors didn't decompose below 650 °C. Most of the processes that grew the metal burn the ligands of Ru, Rh or Ir, and none confirms the model's growth from a chloride, or of a silicide or an aluminide.", "The model also missed our pass mark on published processes for Co, Cu, Ni, Pt, W and four nitrides, with no silicide or aluminide among them. They were listed beforehand, but the model was then changed after runs on closely related cycles, and a few weren't calculated. In rev-vdW-DF2 it grew the metal in 13 of 15 that did (7 if every adsorbate crowds every other, and 4 in RPBE), though two of those were only a Cu precursor's own decomposition. The count stayed at 13 until more of nitrogen's steps were added, which made it 14, but that came after these results had been seen, so the gain is no test. It grew the metal in just 2 of 12 more that had been set aside as poorer tests. It grew a conducting nitride in 2 of 10 that did, and only from 450 °C. Of 28 that gave an oxide, another nitride or nothing, it wrongly grew the conductor in 11 (4 with that crowding), and nothing in 14. With O₂ or O₃ as the only co-reactant, all 12 processes of Co, Cu, Ni and W really gave oxides, but it gave the metal in 7. It was off by a mean 122 K (23% of the absolute temperature; +89 K with its sign) in 11 lowest reported temperatures of growth, most of all on the nitrides, against 79 K for guessing their median. In 11 temperatures of decomposition, many only bounds and none on Cu or Ni, it was off by 264 K (51%; +264 K), or 135 K (26%; +84 K) with graphite, against 66 K. Those figures count as 650 °C the 2 that didn't grow below that, and the 7 that didn't decompose (1 with graphite).", "Against the tabulated enthalpies of 26 whole reactions of 12 precursors (halides, carbonyls and RuO₄), for each molecule of precursor, the mean absolute error was 1.57 eV (47% of the mean size) in rev-vdW-DF2, 1.59 (47%) in r²SCAN+rVV10, 1.94 (57%) in optB88-vdW and 1.76 (52%) in RPBE. Every one was too far uphill in every method, so the methods' spread doesn't show this error. VASP repeated three of them in all but RPBE, and was a further 0.05 to 0.36 eV uphill (2% to 13% of the error). In rev-vdW-DF2, 93 differences between them of over 0.3 eV (5.1 on average) were 15% off, and 95% had the right sign. So rev-vdW-DF2 missed our pass mark (0.5 eV and 15%). For 3 that burn two precursors' ligands, the mean absolute error was 5.53 eV (8.9% of the mean size) in rev-vdW-DF2, 4.46 (7.1%) in r²SCAN+rVV10, 5.67 (9.1%) in optB88-vdW and 4.88 (7.8%) in RPBE. So rev-vdW-DF2 missed our pass mark (the same).", "Against 15 barriers of small molecules on Ru, Rh, Ir and NiAl, derived from measurements (three are those of functionals that match molecular beams, one of them RPBE), the mean absolute error was 0.41 eV (46% of the mean size) in rev-vdW-DF2, 0.50 (55%) in r²SCAN+rVV10, 0.35 (39%) in optB88-vdW and 0.16 (18%) in RPBE. On average rev-vdW-DF2 put the 7 from the gas 0.56 eV (77%) too low, the 5 splittings on the surface 0.29 eV (31%) too low and the 3 recombinations 0.28 eV (22%) too high. In rev-vdW-DF2, 29 differences between them of over 0.2 eV (0.87 on average) were 58% off, and 86% had the right sign. So rev-vdW-DF2 missed our pass mark (0.2 eV and 25%, with differences under 50% off and 85% right in sign). RPBE met it. Trends between faces are barely tested. No measured case had a halogen, a precursor or a large ligand, or was on Mo or a silicide.", "Against 9 binding energies of H, O and small molecules on Ru, Rh and Ir, derived from measurements, the mean absolute error was 0.33 eV (29% of the mean size) in rev-vdW-DF2, 0.49 (43%) in r²SCAN+rVV10, 0.33 (29%) in optB88-vdW and 0.29 (25%) in RPBE. In rev-vdW-DF2, all of them were too strong. RPBE's error is mostly that of NH₃ and two alkanes, which it binds too weakly or not at all. In rev-vdW-DF2, 7 differences between them of over 0.2 eV (0.61 on average) were 25% off, and 100% had the right sign. So rev-vdW-DF2 missed our pass mark (0.2 eV and 25%, with differences under 50% off and 85% right in sign). Trends between faces are barely tested. No measured case had a halogen, a precursor or a large ligand, or was on Mo or a compound."], "this_network": {"fragments": 55, "steps": {"with a saddle": 80, "with no saddle on their lowest proposed path": 3, "with an estimated top": 2, "dropped, since a fragment of theirs falls apart by itself": 2}, "layers": 14}, "how_steps_are_given": "Each functional's list is the reaction energy and the barrier (electronic, in eV), and log10 of the rate constant per second at 200, 300 and 400 °C. All are for the bare face, and count from reactants that lie apart, so crowding changes them. A rate is the constant times each reactant's coverage, and a landing's is for one site at its dose's pressure. The bonds and the prefactor are rev-vdW-DF2's, and the prefactor goes with the electronic barrier at 300 °C. The lists of fastest steps rank only scissions, chosen transfers and desorption, and not additions or most other reverse steps, which may be faster.", "cycle": {"simulation": "rev-vdW-DF2's at 200 °C", "outcome": "unlimited growth, with solid C favoured", "its last cycle's balance for each Co atom, to two figures, without traces but with side reactions, which an endless supply of gas can make huge": "CoH(PF3)4(g) + 34000 HCOOH(g) → Co(s) + 4 PF3(g) + 34000 CO2(g) + 35 CO(g) + 34000 H2(g) + 35 H2O(g)", "route": "One closed route along that cycle's net flows, for one unit of Co. Others run beside it, so its net reaction needn't be the balance. On balance this route takes up no HCOOH.", "net": {"reaction": "CoH(PF3)4(g) → Co(s) + 4 PF3(g) + 1/2 H2(g)", "electronic energy, and free energy at 200, 300 and 400 °C with each gas at 1 bar, in eV": {"rev-vdW-DF2": [2.09, -0.84, -1.39, -1.93], "r²SCAN+rVV10": [2.85, -0.08, -0.63, -1.17], "optB88-vdW": [2.04, -0.89, -1.44, -1.98], "RPBE": [1.43, -1.5, -2.05, -2.58]}, "agreement": "The functionals agree on the sign at 300 °C, where they differ by up to 1.42 eV, or 103% of its mean size.", "by_other_methods": {"about": "Enthalpy at 298 K, partly from measurement. The gases and the solid's free atoms are in each method, in Gaussians, with rev-vdW-DF2's vibrations. The atoms condense by their elements' measured enthalpies of sublimation (CRC Handbook, 2000), and a compound forms from its elements in rev-vdW-DF2. It has no spin–orbit coupling, whose lowering of a heavy atom would put deposition further downhill. No rate or simulation uses it. Against the tabulated enthalpies of 12 reductions of gaseous halides and oxides by H₂, the mean absolute error was 0.46 eV (20% of the mean size) in ωB97M-V, 0.55 (23%) in ωB97M(2) and 0.35 (15%) in CCSD(T). So ωB97M-V missed our pass mark (0.5 eV and 15%). On the 26 reactions by which the slabs' methods were checked, the mean absolute error was 0.72 eV (21% of the mean size) in ωB97M-V, 0.85 (25%) in ωB97M(2) and 0.32 (9.4%) in CCSD(T). On the 3 that burn ligands, the mean absolute error was 1.68 eV (2.7% of the mean size) in ωB97M-V, 1.68 (2.7%) in ωB97M(2) and 0.32 (2.1%) in CCSD(T) (on the 1 that gave a value). No scored case had Rh or Ir. The double hybrid ωB97M(2) can break down on Ni and Co complexes: it gives 4.0 eV for Ni(CO)4 → Ni + 4 CO, over twice CCSD(T)'s 1.9. No scored case had Co.", "enthalpy_at_25_°C_eV": {"ωB97M-V": 0.78, "ωB97M(2)": 4.07}}}, "doses": [{"dose": "CoH(PF3)4", "sum": "CoH(PF3)4(g) → Co(s) + 4 PF3(g) + 1/2 H2(g)", "steps": [{"step": "CoH(PF3)4(g) → CoH(PF3)4*", "rev-vdW-DF2": [-0.56, 0.0, 3.6, 3.5, 3.0], "r²SCAN+rVV10": [-0.76, 0.0, 3.6, 3.6, 3.5], "optB88-vdW": [-0.78, 0.0, 3.6, 3.6, 3.5], "RPBE": [0.36, 0.36, -5.4, -4.5, -3.8]}, {"step": "CoH(PF3)4* → Co(PF3)4* + H*, with no saddle by assumption", "note": "Many starts of CoH(PF3)4* fell apart as they relaxed on the learned potential PET-MAD, so the simulation lets it split and rejoin with no saddle, beside any path that has one. DFT didn't test that.", "reaction_energy_eV": {"rev-vdW-DF2": -0.72, "r²SCAN+rVV10": -1.08, "optB88-vdW": -0.59, "RPBE": 0.84}}, {"step": "Co(PF3)4* → Co(PF3)3* + PF3*", "rev-vdW-DF2": [-1.74, 0.55, 7.6, 8.5, 9.2], "r²SCAN+rVV10": [-1.83, 0.74, 5.5, 6.9, 7.8], "optB88-vdW": [-1.69, 0.6, 7.0, 8.1, 8.9], "RPBE": [-1.85, 0.78, 5.1, 6.5, 7.5], "bonds_at_the_saddle": "Co–P 2.83 Å", "log10_prefactor": 13.3}, {"step": "Co(PF3)3* → Co(PF3)2* + PF3*", "rev-vdW-DF2": [-0.19, 0.36, 8.6, 9.3, 9.7], "r²SCAN+rVV10": [-0.03, 0.42, 7.9, 8.7, 9.3], "optB88-vdW": [-0.18, 0.38, 8.4, 9.1, 9.6], "RPBE": [-0.28, 0.47, 7.5, 8.3, 8.9], "bonds_at_the_saddle": "Co–F 2.64 Å", "log10_prefactor": 12.5}, {"step": "Co(PF3)2* → Co(PF3)* + PF3*", "note": "In DFT further bonds parted beyond its top.", "rev-vdW-DF2": [-0.12, 0.19, 10.9, 11.2, 11.4], "r²SCAN+rVV10": [-0.13, 0.14, 11.4, 11.6, 11.8], "optB88-vdW": [-0.1, 0.22, 10.6, 10.9, 11.2], "RPBE": [-0.32, 0.16, 11.1, 11.4, 11.6], "bonds_at_the_saddle": "Co–P 2.86 Å", "log10_prefactor": 12.8}, {"step": "Co(PF3)* → Co* + PF3*", "note": "Its lowest proposed path had no saddle. Any further barrier is the height of a pose on that path over the lowest one.", "rev-vdW-DF2": [-0.09, 0.0, 12.6, 12.5, 12.5], "r²SCAN+rVV10": [-0.09, 0.0, 12.4, 12.4, 12.3], "optB88-vdW": [-0.09, 0.0, 12.7, 12.6, 12.5], "RPBE": [-0.2, 0.0, 13.0, 12.9, 12.8], "log10_prefactor": 12.5}, {"step": "PF3* → PF3(g)", "times": "4", "rev-vdW-DF2": [1.5, 1.5, 1.5, 4.0, 5.8], "r²SCAN+rVV10": [1.77, 1.77, -1.5, 1.6, 3.8], "optB88-vdW": [1.48, 1.48, 1.6, 4.1, 5.9], "RPBE": [0.85, 0.85, 8.3, 9.7, 10.6], "log10_prefactor": 17.2}, {"step": "2 H* → H2*, with no saddle by assumption", "times": "1/2", "note": "Many starts of H2* fell apart as they relaxed on the learned potential PET-MAD, so the simulation lets it split and rejoin with no saddle, beside any path that has one. DFT didn't test that.", "reaction_energy_eV": {"rev-vdW-DF2": 0.81, "r²SCAN+rVV10": 0.94, "optB88-vdW": 0.78, "RPBE": 0.78}}, {"step": "H2* → H2(g)", "times": "1/2", "rev-vdW-DF2": [0.29, 0.29, 11.6, 12.0, 12.3], "r²SCAN+rVV10": [0.34, 0.34, 11.0, 11.6, 11.9], "optB88-vdW": [0.22, 0.22, 12.4, 12.7, 12.9], "RPBE": [0.02, 0.02, 13.0, 13.1, 13.1], "log10_prefactor": 14.6}, {"step": "Co* → Co(s)", "reaction_energy_eV": {"rev-vdW-DF2": -1.03, "r²SCAN+rVV10": -0.95, "optB88-vdW": -0.98, "RPBE": -0.94}}]}]}, "competing_reactions": {"fastest_steps_of_each_reactant_and_ligand": {"CoH(PF3)4*": [{"step": "CoH(PF3)4* → Co(PF3)4* + H*, with no saddle by assumption", "values": "as above"}, {"step": "CoH(PF3)4* → CoH(PF3)4(g)", "rev-vdW-DF2": [0.56, 0.56, 12.2, 13.1, 13.1], "r²SCAN+rVV10": [0.76, 0.76, 10.1, 11.3, 12.1], "optB88-vdW": [0.78, 0.78, 9.9, 11.1, 12.0], "RPBE": [-0.36, 0.0, 13.0, 13.1, 13.1], "log10_prefactor": 18.0}, {"step": "CoH(PF3)4* → Co(PF3)4* + H*", "rev-vdW-DF2": [-0.72, 0.32, 10.6, 11.0, 11.3], "r²SCAN+rVV10": [-1.08, 0.26, 11.2, 11.5, 11.8], "optB88-vdW": [-0.59, 0.31, 10.7, 11.1, 11.4], "RPBE": [0.84, 0.99, 3.1, 4.6, 5.7], "bonds_at_the_saddle": "Co–H 1.84 Å", "log10_prefactor": 13.8}], "HCOOH*": [{"step": "HCOOH* → HCOO* + H*", "rev-vdW-DF2": [-0.85, 0.36, 11.1, 11.5, 11.8], "r²SCAN+rVV10": [-0.94, 0.41, 10.6, 11.1, 11.4], "optB88-vdW": [-0.87, 0.37, 11.1, 11.5, 11.8], "RPBE": [-0.61, 0.47, 10.0, 10.6, 11.0], "bonds_at_the_saddle": "O–H 1.48 Å", "log10_prefactor": 14.7}, {"step": "HCOOH* → HCOOH(g)", "rev-vdW-DF2": [0.65, 0.65, 9.8, 10.9, 11.6], "r²SCAN+rVV10": [0.79, 0.79, 8.3, 9.6, 10.6], "optB88-vdW": [0.69, 0.69, 9.4, 10.6, 11.4], "RPBE": [0.04, 0.04, 13.0, 13.1, 13.1], "log10_prefactor": 16.6}, {"step": "HCOOH* → COOH* + H*", "rev-vdW-DF2": [-0.44, 0.35, 8.7, 9.2, 9.6], "r²SCAN+rVV10": [-0.53, 0.27, 9.5, 9.9, 10.2], "optB88-vdW": [-0.35, 0.44, 7.7, 8.4, 8.9], "RPBE": [-0.12, 0.72, 4.7, 6.0, 6.8], "bonds_at_the_saddle": "C–H 1.22 Å", "log10_prefactor": 12.3}], "PF3*": [{"step": "PF3* → PF2* + F*", "rev-vdW-DF2": [0.04, 1.02, 2.2, 4.1, 5.4], "r²SCAN+rVV10": [-0.1, 1.09, 1.4, 3.4, 4.8], "optB88-vdW": [0.06, 1.04, 2.0, 3.9, 5.2], "RPBE": [0.24, 1.2, 0.3, 2.5, 4.0], "bonds_at_the_saddle": "P–F 2.15 Å", "log10_prefactor": 13.0}, {"step": "PF3* → PF3(g)", "values": "as above"}]}, "the_precursor_alone": {"about": "One dose and purge of the precursor on the clean face at 400 °C, in rev-vdW-DF2's simulation.", "gases_given_off_less_taken_up_per_nm2": {"PF3(g)": 380, "CoH(PF3)4(g)": -96, "H2(g)": 43, "HF(g)": 9.2}, "left_on_each_nm2": {"P*": 3.2, "F*": 0.34}, "one_of_its_routes": "CoH(PF3)4(g) → Co(s) + 4 PF3(g) + 1/2 H2(g)", "steps": [{"step": "CoH(PF3)4(g) → CoH(PF3)4*", "values": "as above"}, {"step": "CoH(PF3)4* → Co(PF3)4* + H*, with no saddle by assumption", "values": "as above"}, {"step": "Co(PF3)4* → Co(PF3)3* + PF3*", "values": "as above"}, {"step": "Co(PF3)3* → Co(PF3)2* + PF3*", "values": "as above"}, {"step": "Co(PF3)2* → Co(PF3)* + PF3*", "values": "as above"}, {"step": "Co(PF3)* → Co* + PF3*", "values": "as above"}, {"step": "PF3* → PF3(g)", "times": "4", "values": "as above"}, {"step": "2 H* → H2*, with no saddle by assumption", "times": "1/2", "values": "as above"}, {"step": "H2* → H2(g)", "times": "1/2", "values": "as above"}, {"step": "Co* → Co(s)", "values": "as above"}]}, "by_thermodynamics": {"about": "Each reactant's most favourable overall reaction by itself or with the film, whatever its rate, among the calculated solids and this network's gases, by rev-vdW-DF2's free energy at 300 °C.", "CoH(PF3)4": {"reaction": "CoH(PF3)4(g) → 1/3 Co2P(s) + 1/3 Co(s) + 11/3 PF3(g) + HF(g)", "electronic energy, and free energy at 200, 300 and 400 °C with each gas at 1 bar, in eV": {"rev-vdW-DF2": [1.97, -1.01, -1.58, -2.14], "r²SCAN+rVV10": [2.84, -0.13, -0.7, -1.27], "optB88-vdW": [2.02, -0.96, -1.53, -2.09], "RPBE": [1.36, -1.61, -2.18, -2.75]}, "agreement": "The functionals agree on the sign at 300 °C, where they differ by up to 1.48 eV, or 99% of its mean size."}, "HCOOH": {"reaction": "HCOOH(g) → 3/4 CO2(g) + 1/4 CH4(g) + 1/2 H2O(g)", "electronic energy, and free energy at 200, 300 and 400 °C with each gas at 1 bar, in eV": {"rev-vdW-DF2": [-0.48, -0.78, -0.84, -0.9], "r²SCAN+rVV10": [-0.51, -0.81, -0.87, -0.93], "optB88-vdW": [-0.5, -0.8, -0.86, -0.92], "RPBE": [-0.62, -0.92, -0.98, -1.04]}, "agreement": "The functionals agree on the sign at 300 °C, where they differ by up to 0.14 eV, or 16% of its mean size."}}, "decomposition_in_the_gas": {"method": "Single points in Gaussian bases in our DFT code, on PBE0-D3(BJ) structures, for the single steps that a search with the learned potential OrbMol-v2 found likeliest. Saddles have transition-state theory's rates, and bonds that break without one a ceiling, from rejoining at every collision. The rates are for 10 Pa of the vapour in 100 Pa of N2, and are forward ones alone, so less is lost where the products rejoin. Surfaces, chains and routes of several steps aren't counted, and can be far faster. Against 5 measured rates of silanes' and aluminium alkyls' eliminations at high pressure, the rates were off by a mean factor of 18.1 in ωB97M-V, 19.8 in PBE0-D3(BJ) and 86.0 in r²SCAN-D4. As free-energy barriers, in ωB97M-V, 8 differences between them of over 0.2 eV (0.68 on average) were 29% off, and 100% had the right sign. So ωB97M-V missed our pass mark (tenfold, with differences under 50% off and 85% right in sign). No transition metal's rate was checked, nor the slowing at low pressure. These rates aren't in the simulation.", "CoH(PF3)4": {"fastest_at_400_°C": "CoH(PF3)4 → CoH(PF3)3 + PF3", "log10 of a ceiling on the calculated channels' forward rate per second at 200, 300 and 400 °C": {"ωB97M-V": [-0.3, 3.3, 5.7], "PBE0-D3(BJ)": [-1.5, 2.3, 5.0], "r²SCAN-D4": [-3.6, 0.6, 3.5], "ωB97M(2)": [-6.0, -1.4, 1.8], "CCSD(T)": [-2.4, 1.6, 4.3]}}, "HCOOH": {"fastest_at_400_°C": "HCOOH → H2O + CO", "log10 of the calculated channels' forward rate per second at 200, 300 and 400 °C": {"ωB97M-V": [-18.4, -13.1, -9.4], "PBE0-D3(BJ)": [-18.0, -12.8, -9.1], "r²SCAN-D4": [-16.7, -11.7, -8.2], "ωB97M(2)": [-18.3, -13.0, -9.3], "CCSD(T)": [-18.4, -13.1, -9.3]}}}}, "simulated_growth": {"about": "Simulated every 25 °C. Growth is the metal's atoms a nm² in the last cycle, and counts from 0.15. It's unlimited, as in chemical vapour deposition, if it's over 30 or if a dose of the precursor by itself still deposits over a quarter as much after 200 to 1,900 s of it, on the shared steps, which lack any traps or routes that this cycle's add. That deposit may then still be changing, by tenfold or more. What one reactant deposits otherwise is named at about that share, and etching is a net loss of the metal. Such rates assume an endless supply of gas. Self-limited growth needn't be saturated, since the cycle may clear the residues that stop a reactant by itself. A window is where growth is self-limited, the metal's share of the deposit is within 9 at.% of the film's, the precursor doesn't go on depositing with its residues, and no foreign solid is named. One is named only if it's favoured at the end of every dose (in unlimited growth, of the precursor's), among the elements and the incomplete set of compounds, nearly all binary, that were calculated. The face also has to hold over one atom a nm² of each of its foreign elements, even if only in whole ligands, so a solid may be favoured within a window too. Of several, the one that gains most for each of its atoms is named, though another may be more stable. All four functionals put every checked deposition from a halide, a carbonyl or RuO4 too far uphill, by about half of its enthalpy's mean size, so a lack of growth, or etching, may be false even where they agree.", "doubt": "With no Hubbard U, rev-vdW-DF2 forms CoO from its elements with a static energy of -1.58 eV, 32% less in size than r²SCAN+rVV10's -2.33, so it may miss an oxide. Growth counts as self-limited at 500 to 575 °C in rev-vdW-DF2; 650 °C in r²SCAN+rVV10, though it's unlimited at a lower temperature. Only thresholds tell the two apart, so it may still rise in step with the dose.", "rev-vdW-DF2": {"outcomes": {"50 to 175 °C": "no growth of Co, with solid C favoured", "200 °C": "unlimited growth, with solid C favoured", "225 to 475 °C": "unlimited growth, with solid Co2P favoured; the precursor by itself deposits more if its residues can form Co2P", "600 to 650 °C": "unlimited growth, with solid Co2P favoured; the precursor by itself deposits more if its residues can form Co2P"}, "°C": [100, 150, 200, 250, 300, 350, 400], "Co in a cycle": [0, 0, 0.72, 0.89, 1.1, 1.3, 1.5], "Co from the precursor alone": [1.2, 4.2, 3.6, 1.1, 1.2, 1.3, 1.4], "the same if its residues can form solids": [0.036, 0.59, 2.0, 5.6, 18, 44, 94], "still_changing_in_the_last_cycle": "200 to 275 and 525 to 650 °C", "at_175_°C_where_the_cycles_give_no_growth": {"left_on_each_nm2": {"CO*": 7.1, "O*": 4.7, "P*": 1.6}, "most_limiting_step": "CO* → CO(g), in the dose and purge of HCOOH. Its barrier on the bare face is 1.79 eV. Made ten times faster both ways, it raises the growth a few cycles later from 0.12 to 1.9, the most of 21 tried that pile up no residue. Over the last 20 of 200 more cycles the mean growth is 0.48 with that haste, and 0.11 without."}}, "r²SCAN+rVV10": {"outcomes": {"50 to 125 °C": "no growth of Co, with solid C favoured", "150 °C": "self-limited growth, with solid C favoured", "175 to 200 °C": "no growth of Co, with solid Co2P favoured", "225 to 250 °C": "self-limited growth, with solid Co2P favoured", "275 to 500 °C": "unlimited growth, with solid Co2P favoured", "525 to 625 °C": "unlimited growth, with solid Co2P favoured; the precursor by itself deposits more if its residues can form Co2P", "650 °C": "self-limited growth, with solid Co2P favoured; the precursor by itself deposits more if its residues can form Co2P"}, "°C": [100, 150, 200, 250, 300, 350, 400], "Co in a cycle": [0.006, 0.26, 0.15, 0.25, 0.4, 0.59, 0.8], "Co from the precursor alone": [0.026, 0.028, 0.036, 0.059, 0.29, 1.1, 2.1], "the same if its residues can form solids": [0.021, 0.028, 0.047, 0.07, 0.11, 0.21, 0.94], "still_changing_in_the_last_cycle": "150 to 650 °C", "earlier_cycles_that_did_grow_where_the_last_doesn't,_if_ten_or_more": {"175 °C": 80, "200 °C": 98}, "at_125_°C_where_the_cycles_give_no_growth": {"left_on_each_nm2": {"CO*": 7.6, "O*": 4.5, "P*": 1.4, "H*": 1.4}, "most_limiting_step": "CO* + O* → CO2*, in the dose and purge of HCOOH. Its barrier on the bare face is 1.16 eV. Made ten times faster both ways, it raises the growth a few cycles later from 0.069 to 0.23, the most of 23 tried that pile up no residue. Over the last 20 of 200 more cycles the mean growth is 0.088 with that haste, and 0.053 without."}}, "optB88-vdW": {"outcomes": {"50 to 125 °C": "no growth of Co, with solid C favoured", "150 to 175 °C": "unlimited growth, with solid C favoured", "200 °C": "unlimited growth, with solid Co2P favoured", "225 to 650 °C": "unlimited growth, with solid Co2P favoured; the precursor by itself deposits more if its residues can form Co2P"}, "°C": [100, 150, 200, 250, 300, 350, 400], "Co in a cycle": [0, 0.57, 1.2, 1.8, 2.3, 2.8, 3.1], "Co from the precursor alone": [2.9, 24, 68, 4.2, 3.0, 2.8, 1.5], "the same if its residues can form solids": [0.16, 3.8, 20, 72, 210, 530, 930], "still_changing_in_the_last_cycle": "50 and 150 to 650 °C", "earlier_cycles_that_did_grow_where_the_last_doesn't,_if_ten_or_more": {"50 °C": 68, "75 °C": 24}, "at_125_°C_where_the_cycles_give_no_growth": {"left_on_each_nm2": {"CO*": 7.8, "O*": 4.8, "P*": 1.0}, "most_limiting_step": "None was confirmed. Making HCOOH* → HCOO* + H* ten times faster both ways raises the growth a few cycles later from 0.018 to 8.5, the most of 21 tried that pile up no residue, but that gain fades. Over the last 20 of 200 more cycles the mean growth is 0.35 with that haste, and 0.018 without. No other step was followed so long."}}, "RPBE": {"outcomes": {"50 to 650 °C": "no growth of Co"}, "°C": [100, 150, 200, 250, 300, 350, 400], "Co in a cycle": [0, 0, 0, 0, 0, 0, 0], "Co from the precursor alone": [0, 0, 0, 0, 0, 0, 0], "at_400_°C_where_the_cycles_give_no_growth": {"left_on_each_nm2": {"O*": 4.8}}}, "rev-vdW-DF2, if every adsorbate crowds every other": {"50 °C": "no growth of Co, with solid C favoured", "75 °C": "no growth of Co", "100 to 150 °C": "no growth of Co, with solid Co2P favoured", "175 to 200 °C": "unlimited growth, with solid Co2P favoured", "225 °C": "no growth of Co", "250 to 300 °C": "no growth of Co; the precursor by itself deposits more if its residues can form Co2P", "325 to 650 °C": "no growth of Co, with solid Co2P favoured; the precursor by itself deposits more if its residues can form Co2P"}}, "one_simulated_cycle": {"about": "Cycle 100 of rev-vdW-DF2's simulation at 200 °C, on each nm². Only the largest amounts are given.", "doses": [{"dose": "CoH(PF3)4", "gases_given_off_less_taken_up": {"PF3(g)": 2.9, "CO(g)": 0.72, "CoH(PF3)4(g)": -0.72, "H2(g)": 0.35, "CO2(g)": 0.041, "HF(g)": 0.014}, "left_after_its_purge": {"O*": 4.6, "CO*": 3.3, "P*": 3.1}}, {"dose": "HCOOH", "gases_given_off_less_taken_up": {"HCOOH(g)": -24000, "H2(g)": 24000, "CO2(g)": 24000, "H2O(g)": 25, "CO(g)": 24}, "left_after_its_purge": {"O*": 4.7, "CO*": 4.0, "P*": 3.1}}]}, "simulated_window_up_to_400_°C": {"rev-vdW-DF2": "none", "r²SCAN+rVV10": "none", "optB88-vdW": "none", "RPBE": "none", "agreement": "No functional has one.", "rev-vdW-DF2, if every adsorbate crowds every other": "none", "self-limited growth, without the window's other conditions": {"rev-vdW-DF2": "none", "r²SCAN+rVV10": "150 and 225 to 250 °C", "optB88-vdW": "none", "RPBE": "none"}}}